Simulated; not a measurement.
{"formula": "Mg3Ni3PtO8", "space_group": "R-3m", "property": "electronic permittivity and Born charges", "method": {"name": "HSE06 perturbation theory, with the ions held, on the structure from r²SCAN+U (U = 2.4 eV on Ni), in its magnetic order", "program": "dft", "known_error": "In our tests of HSE06 on 15 magnetic insulators, beside four in which it gave no value or didn't finish, the electronic permittivity was typically 6% from the measured one, and no crystal's mean error was much over 10%, except in two compounds of Eu, whose values were 20 and 51% too high."}, "notes": ["The indices and the reflectance, at normal incidence, hold well below the gap and above the vibrations, and the polarisability is by Clausius and Mossotti's relation. A single permittivity is a mean over directions, and the single index and the reflectance follow from the mean electronic permittivity. The principal indices are listed lowest first, and the birefringence is their spread.", "Tensors have x along a and y in the plane of a and b, and a Born tensor is that of the atom at its site's listed position, with a row for each direction of the field. An element's sites are numbered in the structure's order.", "The structure's stability wasn't tested in HSE06.", "The values leave out spin–orbit coupling.", "The remaining notes are on the crystal's structure and ground state.", "In our tests on oxides of divalent Mn or Ni, the gap in r²SCAN with a U was mostly too narrow, by up to 1.8 eV.", "r²SCAN+U can choose the wrong magnetic order, or give one to a crystal that really has none."], "values": {"electronic_permittivity": 4.0, "refractive_index": 2.0, "principal_refractive_indices": [1.92, 2.038, 2.038], "birefringence": 0.118, "reflectance_below_the_gap": 0.111, "electronic_polarisability_Å3_per_formula_unit": 17.9, "electronic_permittivity_tensor": [[4.15, 0, 0], [0, 4.15, 0], [0, 0, 3.68]], "born_charges_e": [{"site": "Mg", "mean": 2.18, "tensor": [[1.44, 0, 0], [0, 2.28, -0.26], [0, -0.21, 2.81]]}, {"site": "Ni", "mean": 2.02, "tensor": [[2.82, 0, 0], [0, 1.92, 0.32], [0, 0.25, 1.33]]}, {"site": "Pt", "mean": 2.3, "tensor": [[2.51, 0, 0], [0, 2.51, 0], [0, 0, 1.87]]}, {"site": "O1", "mean": -2.03, "tensor": [[-2.02, 0, 0], [0, -2.02, 0], [0, 0, -2.06]]}, {"site": "O2", "mean": -1.81, "tensor": [[-1.96, 0.16, -0.11], [0.16, -1.77, 0.06], [-0.15, 0.09, -1.69]]}]}, "structure": {"cell": {"a": 5.987, "c": 14.531}, "sites": [["Mg", "9d", 0.5, 0, 0.5], ["Ni", "9e", 0.5, 0, 0], ["Pt", "3a", 0, 0, 0], ["O", "6c", 0, 0, 0.2484], ["O", "18h", 0.1593, 0.8407, 0.0795]], "relaxed_in": "r²SCAN+U (U = 2.4 eV on Ni)", "starting_structure": "a calculated one from the Alexandria database"}, "ground_state": {"method": "r²SCAN+U", "program": "dft", "energy_above_hull_meV_per_atom": 24, "magnetic_order": "antiferromagnetic"}, "run_times": {"this_property": ["HSE06 single point (30 atoms, 16 k-points, spin-polarised): 45 s on 16 vCPUs (Intel Xeon).", "HSE06 DFPT permittivity and Born charges with their ground state (30 atoms, 16 k-points, further k-points of its own for the field's response, spin-polarised): 3.3 min on 32 vCPUs (Intel Xeon).", "Together these used 2.0 vCPU-hours."]}}